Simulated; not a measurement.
{"material": "amorphous SiO₂/largely crystalline HfO₂ with an oxide layer of In", "family": "dipole layers between amorphous silica and largely crystalline hafnia", "design": {"dopant": "In", "codopant": null, "share": 50}, "added_cations_1e14_per_cm2": {"In": 7.26}, "method": "Learned potentials made this structure. NEP89 quenched the two films, and PET-MAD relaxed them, and then, with every mass set to 25 u, melted the middle of the stack at 5000 K, held it at 3200 K for 4.5 ps, cooled it to 1400 K in 9 ps and then to 100 K, and relaxed it. r²SCAN at 500 eV (PAW, Γ point, dipole correction) then relaxed it for up to 12 steps, towards 0.12 eV/Å. Atoms tagged 0 stayed where the potentials put them, and those tagged 2 moved as one body. The undoped stacks' and crystalline oxides' values were calculated beforehand in the DFT code, with the same PAW files. A threshold shift is the vacuum step of a blank, which is the same stack with a layer of HfO₂, less this stack's.", "check_against_measurements": "This method missed its check: for six elements, differences between mean shifts were 0.32 V off, where 0.25 was allowed and predicting no change gives 0.44. That supports a large change's direction, and not its size. The other quantities are unchecked. No measured shift was compared for In.", "limits": "There is no silicon channel, gate metal or fixed charge, and the layer was put at the interface by hand. The potentials have no explicit long-range electrostatics. PET-MAD's energies favour large dipoles more than r²SCAN's do, so it probably exaggerates differences between layers. The slab's free faces can set its gap. The melt's height is fixed by an assumed volume for each oxide, which the added thickness mostly repeats.", "note": "This is one small glass. Its step scatters from glass to glass by 0.6 to 1.2 V, depending on the layer, so only the mean of many is a prediction. A state's shares are as the DFT code divides it among the atoms, and another division would give other shares.", "zero_of_the_shifts": "The blank only adds HfO₂ to HfO₂, which should shift nothing, yet its vacuum step lies 0.26 ± 0.05 V from that of the stack with no layer, for an unknown cause. So the zero of these shifts is unsure by about that much, and those from the blank were mostly more negative than the measured ones. This layer's mean shift is negative from the blank and positive from the stack with no layer, so the calculation doesn't show which way it moves a threshold.", "threshold_shift_of_all_cells_V": {"mean": -0.026, "standard_error": 0.066, "cells": 124, "mean_from_the_stack_with_no_layer": 0.25}, "r2SCAN": {"vacuum_step_hafnia_less_silica_eV": -3.4, "slab_gap_eV": 1.438, "highest_filled_state_shares": {"Si": 0.04, "O": 0.95, "Hf": 0.0, "In": 0.01}, "lowest_empty_state_shares": {"Si": 0.01, "O": 0.56, "Hf": 0.06, "In": 0.37}, "threshold_shift_V": 1.483, "largest_force_left_eV_per_angstrom": 0.455, "dopants": {"In": {"effective_coordination_number": 4.61, "oxygen_bond_angstrom": 2.127, "share_of_its_oxygens_on_Si": 0.38, "share_of_its_oxygens_on_Hf": 0.69}}, "Si_O_Si_bridges": 40, "oxygens_on_one_Si": 16, "O_O_bonds": 0}, "structure_from_the_learned_potentials": {"cell_angstrom": [10.5, 10.5, 29.0], "elements": "Si Si O O Si O Si O O O O O Si O O O Si O O O O Si O O Si O O O O O Si O O O O O O Si O O Si O O O Si O O O O O O Si O Si O O O Si O Si Si O Si Si Si Si Si O Si O Si O O O O Hf O Hf O O Hf O O Hf Hf Hf O Hf Hf O Hf O O O O O O O O Hf Hf O O O Hf Hf O Hf O O O O O Hf O O Hf Hf O O O Hf O O O O O Hf O O O Hf Hf O O O O Hf Hf Hf O O O O In In In O O O O O O O In In In O In O In O O O", "tags": "11101100101010010100111100111001100011101110011100100000011110100000011022212222111112112111122221212221221222112112221111211121112221221121212111111111111111111111", "positions_angstrom": [[9.718, 8.376, 11.422], [0.272, 6.204, 13.471], [9.503, 7.749, 9.949], [8.092, 8.083, 7.738], [0.2, 2.771, 9.035], [0.094, 7.308, 12.296], [3.524, 4.917, 7.764], [3.116, 3.634, 6.819], [2.087, 0.411, 10.419], [4.098, 6.416, 5.272], [3.646, 5.724, 14.727], [0.769, 2.7, 5.843], [8.803, 9.988, 16.491], [2.774, 8.664, 6.242], [2.64, 6.227, 7.405], [7.204, 1.23, 9.938], [5.498, 5.743, 5.904], [0.44, 4.038, 9.957], [1.29, 6.825, 5.316], [4.812, 10.078, 5.836], [3.286, 8.571, 10.447], [4.337, 4.836, 10.655], [9.358, 5.685, 14.006], [4.692, 0.144, 10.675], [6.309, 0.128, 6.03], [5.06, 5.32, 7.41], [4.052, 6.271, 11.403], [3.34, 8.176, 13.125], [3.423, 4.684, 9.335], [6.863, 2.955, 7.473], [2.055, 2.389, 6.799], [5.17, 2.192, 9.251], [0.585, 1.8, 12.257], [10.346, 6.828, 7.657], [1.585, 2.335, 8.357], [8.13, 5.674, 8.751], [10.475, 9.784, 11.407], [5.634, 1.616, 13.593], [6.835, 6.779, 16.915], [6.619, 6.899, 5.848], [0.605, 0.731, 11.03], [10.205, 1.446, 9.865], [7.442, 6.398, 11.295], [3.594, 10.123, 8.271], [2.75, 7.057, 6.011], [8.297, 3.982, 10.978], [5.896, 4.748, 10.164], [8.266, 8.642, 12.145], [6.418, 1.572, 5.271], [9.166, 7.465, 5.416], [5.624, 8.309, 11.758], [3.431, 10.082, 6.664], [10.021, 4.987, 5.906], [7.791, 7.989, 6.131], [2.642, 0.963, 6.301], [6.151, 4.342, 5.297], [6.517, 0.387, 7.615], [4.055, 7.856, 11.673], [0.996, 4.822, 12.919], [3.378, 10.102, 9.892], [5.681, 1.407, 10.608], [9.66, 3.036, 7.826], [7.476, 5.142, 10.251], [9.029, 7.041, 8.577], [10.364, 6.546, 6.046], [6.956, 3.012, 5.84], [6.589, 1.735, 8.5], [8.534, 3.008, 5.444], [9.867, 3.431, 6.251], [5.28, 0.059, 13.761], [7.009, 7.616, 12.216], [7.341, 9.453, 5.577], [6.009, 7.386, 23.723], [8.401, 9.134, 21.716], [3.201, 0.385, 23.671], [3.63, 2.235, 16.067], [5.68, 2.135, 21.912], [9.818, 0.381, 22.201], [6.008, 0.386, 23.724], [3.152, 9.136, 21.714], [3.109, 9.094, 19.65], [3.813, 2.003, 18.177], [1.999, 7.321, 19.244], [7.157, 2.6, 16.186], [2.451, 2.138, 19.538], [7.153, 9.134, 23.301], [9.948, 5.68, 17.773], [8.577, 2.311, 19.289], [4.567, 7.385, 22.197], [4.123, 3.853, 20.161], [1.21, 0.072, 17.077], [1.889, 4.163, 19.001], [10.146, 0.139, 15.888], [5.68, 5.634, 21.911], [3.151, 2.136, 21.714], [0.759, 0.382, 23.727], [3.151, 5.638, 21.714], [9.474, 9.055, 17.778], [8.449, 3.886, 23.675], [8.716, 5.643, 19.552], [1.904, 5.632, 23.302], [6.008, 3.886, 23.725], [0.429, 9.134, 21.913], [2.624, 0.564, 15.916], [7.154, 5.634, 23.302], [1.904, 2.133, 23.301], [4.356, 2.543, 14.193], [7.153, 2.134, 23.302], [0.759, 3.883, 23.729], [3.2, 3.885, 23.67], [4.527, 5.774, 18.12], [4.438, 7.39, 20.107], [8.401, 2.136, 21.717], [5.72, 7.57, 18.375], [1.725, 8.57, 16.674], [3.201, 7.385, 23.673], [9.817, 7.383, 22.202], [4.568, 3.886, 22.197], [5.442, 1.075, 16.416], [9.692, 3.846, 20.081], [2.081, 3.533, 15.877], [3.101, 5.656, 19.604], [0.429, 5.633, 21.915], [4.29, 0.343, 20.093], [1.11, 6.795, 14.716], [6.606, 1.944, 19.002], [0.428, 2.133, 21.916], [2.895, 7.649, 14.943], [5.265, 3.561, 16.66], [8.952, 2.966, 17.375], [0.761, 7.383, 23.726], [1.906, 9.132, 23.3], [9.817, 3.882, 22.202], [9.237, 0.444, 19.953], [8.45, 7.385, 23.676], [8.45, 0.384, 23.674], [7.313, 7.163, 19.568], [5.456, 0.438, 18.285], [4.568, 0.386, 22.198], [8.478, 9.043, 19.631], [5.679, 9.136, 21.911], [0.951, 1.933, 18.108], [8.401, 5.637, 21.716], [4.344, 9.149, 18.106], [8.098, 6.479, 15.295], [5.483, 3.781, 18.697], [5.348, 5.567, 15.884], [4.701, 7.888, 15.867], [6.722, 7.272, 13.816], [9.789, 7.467, 20.012], [7.025, 1.99, 14.365], [6.728, 9.43, 18.777], [7.858, 0.651, 17.06], [1.796, 10.476, 19.152], [6.058, 9.08, 14.816], [0.486, 3.803, 17.27], [10.136, 3.568, 11.75], [8.021, 8.913, 15.559], [0.456, 7.456, 17.864], [7.213, 4.557, 15.508], [2.926, 4.172, 13.482], [5.869, 2.026, 12.061], [3.83, 3.769, 11.741], [7.354, 4.334, 19.151]]}, "structure_after_r2SCAN": {"cell_angstrom": [10.5, 10.5, 29.0], "elements": "Si Si O O Si O Si O O O O O Si O O O Si O O O O Si O O Si O O O O O Si O O O O O O Si O O Si O O O Si O O O O O O Si O Si O O O Si O Si Si O Si Si Si Si Si O Si O Si O O O O Hf O Hf O O Hf O O Hf Hf Hf O Hf Hf O Hf O O O O O O O O Hf Hf O O O Hf Hf O Hf O O O O O Hf O O Hf Hf O O O Hf O O O O O Hf O O O Hf Hf O O O O Hf Hf Hf O O O O In In In O O O O O O O In In In O In O In O O O", "tags": "11101100101010010100111100111001100011101110011100100000011110100000011022212222111112112111122221212221221222112112221111211121112221221121212111111111111111111111", "positions_angstrom": [[9.751, 8.39, 11.419], [0.379, 6.291, 13.35], [9.457, 7.776, 9.959], [8.092, 8.083, 7.738], [0.212, 2.802, 9.02], [0.299, 7.388, 12.172], [3.524, 4.917, 7.764], [3.116, 3.634, 6.819], [2.076, 0.313, 10.431], [4.098, 6.416, 5.272], [3.78, 5.73, 14.614], [0.769, 2.7, 5.843], [8.982, 9.912, 16.163], [2.774, 8.664, 6.242], [2.64, 6.227, 7.405], [7.208, 1.181, 9.911], [5.498, 5.743, 5.904], [0.452, 4.076, 9.938], [1.29, 6.825, 5.316], [4.812, 10.078, 5.836], [3.398, 8.534, 10.494], [4.336, 4.827, 10.648], [9.443, 5.919, 13.926], [4.7, 0.12, 10.685], [6.309, 0.128, 6.03], [5.06, 5.32, 7.41], [4.042, 6.229, 11.48], [3.601, 8.213, 13.214], [3.414, 4.705, 9.341], [6.863, 2.955, 7.473], [2.055, 2.389, 6.799], [5.169, 2.186, 9.244], [0.656, 1.827, 12.254], [10.346, 6.828, 7.657], [1.585, 2.335, 8.357], [8.13, 5.674, 8.751], [10.369, 9.86, 11.42], [5.726, 1.581, 13.477], [7.14, 6.365, 17.332], [6.619, 6.899, 5.848], [0.621, 0.745, 11.032], [10.228, 1.495, 9.889], [7.616, 6.209, 11.364], [3.594, 10.123, 8.271], [2.75, 7.057, 6.011], [8.274, 3.813, 10.841], [5.894, 4.795, 10.166], [8.357, 8.463, 12.314], [6.418, 1.572, 5.271], [9.166, 7.465, 5.416], [5.788, 8.136, 11.799], [3.431, 10.082, 6.664], [10.021, 4.987, 5.906], [7.791, 7.989, 6.131], [2.642, 0.963, 6.301], [6.151, 4.342, 5.297], [6.517, 0.387, 7.615], [4.182, 7.814, 11.703], [0.972, 4.855, 12.813], [3.398, 10.059, 9.891], [5.693, 1.371, 10.565], [9.66, 3.036, 7.826], [7.5, 5.057, 10.201], [9.029, 7.041, 8.577], [10.364, 6.546, 6.046], [6.956, 3.012, 5.84], [6.589, 1.735, 8.5], [8.534, 3.008, 5.444], [9.867, 3.431, 6.251], [5.53, -0.015, 13.622], [7.143, 7.385, 12.289], [7.341, 9.453, 5.577], [5.911, 7.538, 23.461], [8.304, 9.287, 21.453], [3.104, 0.537, 23.408], [3.642, 2.28, 15.827], [5.582, 2.288, 21.65], [9.72, 0.534, 21.939], [5.911, 0.538, 23.461], [3.054, 9.289, 21.451], [3.024, 9.165, 19.39], [3.882, 2.16, 17.934], [1.89, 7.406, 19.22], [7.226, 2.534, 16.078], [2.474, 2.202, 19.248], [7.055, 9.287, 23.038], [9.864, 5.837, 17.343], [8.473, 2.54, 19.222], [4.469, 7.538, 21.934], [4.057, 3.948, 19.893], [1.291, 0.066, 16.796], [1.822, 4.249, 18.695], [10.364, -0.163, 15.462], [5.582, 5.787, 21.649], [3.053, 2.289, 21.452], [0.662, 0.534, 23.464], [3.053, 5.791, 21.452], [9.594, 9.248, 17.622], [8.352, 4.039, 23.413], [8.333, 5.829, 19.126], [1.807, 5.785, 23.039], [5.911, 4.039, 23.462], [0.332, 9.286, 21.651], [2.771, 0.519, 15.723], [7.056, 5.787, 23.039], [1.806, 2.286, 23.039], [4.384, 2.416, 14.015], [7.056, 2.287, 23.039], [0.661, 4.036, 23.467], [3.102, 4.038, 23.407], [4.445, 5.873, 17.94], [4.371, 7.53, 19.848], [8.303, 2.289, 21.454], [5.654, 7.623, 18.137], [1.888, 8.54, 16.696], [3.103, 7.538, 23.41], [9.719, 7.535, 21.939], [4.47, 4.039, 21.935], [5.455, 1.09, 16.198], [9.577, 4.141, 19.816], [2.086, 3.568, 15.49], [3.025, 5.724, 19.366], [0.331, 5.786, 21.652], [4.211, 0.495, 19.839], [1.316, 6.847, 14.562], [6.685, 2.046, 18.401], [0.331, 2.286, 21.654], [3.081, 7.584, 14.963], [5.301, 3.65, 16.323], [9.001, 3.068, 17.316], [0.663, 7.536, 23.464], [1.808, 9.284, 23.038], [9.719, 4.035, 21.94], [9.13, 0.601, 19.75], [8.352, 7.538, 23.414], [8.352, 0.536, 23.412], [7.115, 7.427, 19.58], [5.379, 0.512, 18.045], [4.471, 0.539, 21.936], [8.393, 9.201, 19.37], [5.581, 9.288, 21.648], [1.129, 1.989, 17.656], [8.303, 5.79, 21.454], [4.294, 9.247, 17.875], [8.466, 6.388, 15.599], [5.42, 3.929, 18.353], [5.692, 5.568, 15.37], [5.103, 7.707, 15.927], [6.793, 7.002, 13.894], [9.632, 7.536, 19.692], [7.072, 2.092, 14.217], [6.768, 9.542, 18.294], [8.079, 0.674, 16.446], [1.763, 10.612, 18.944], [6.253, 8.972, 14.63], [0.478, 3.855, 16.99], [10.11, 3.542, 11.694], [8.158, 8.649, 15.532], [0.416, 7.546, 17.798], [7.495, 4.524, 15.441], [2.856, 4.168, 13.394], [5.906, 2.051, 11.972], [3.842, 3.735, 11.718], [7.13, 4.291, 19.371]]}, "run_times": ["melt and quench of 2 cells with the learned potential PET-MAD, 64 runs (164 atoms): 2,241 to 4,167 s each on 4 vCPUs (AMD EPYC, Intel Xeon).", "r²SCAN relaxation, 127 runs (164 atoms): 98 to 1,196 s each on 16 vCPUs (AMD EPYC, Intel Xeon).", "HSE06 single point, 4 runs (164 atoms): 420 to 508 s each on 16 vCPUs (AMD EPYC)."]}